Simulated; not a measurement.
{"formula": "TlBiTe2", "space_group": "R-3m", "property": "point defect", "of": {"defect": "interstitial Bi"}, "method": {"name": "r²SCAN+rVV10 supercell at one k-point, searched from several starting structures in PBEsol, corrected for its size, and set against HSE06's band edges", "program": "VASP 6.6.1, with our DFT code for the band edges and the permittivity, and pydefect 0.10.1 for the correction"}, "notes": ["Charges from +3 to −1 were calculated, in a supercell of 48 atoms whose images lie 12.2 Å apart. There, at one mean-value k-point, away from Γ, VASP relaxed 20 defect structures with PBEsol, and then, with r²SCAN+rVV10, the best at each charge that the defect held. A relaxation stops, often at its first step in the second functional, once it is predicted to gain under 4 meV more in the first or 8 meV in the second, and that gain is counted. One that runs out of steps may have up to 50 meV left. The size correction (after Kumagai and Oba) uses a static permittivity of 65 to 114 by axis.", "The remaining notes are on the crystal's structure and ground state.", "Without spin–orbit coupling, the gap in r²SCAN+rVV10 of a compound of Pb, Bi or Po can be far wider than the real one, as it is in PbTe and Bi₂Te₃.", "With spin–orbit coupling a gap in r²SCAN+rVV10 is usually too narrow, so it needn't be nearer the real one than the gap without."], "caution": "Some of these results are doubtful; see the notes after them.", "values": {"host_band_gap_eV": 0.67, "stable_charges": [3, 2, 1, -1], "further_charges_may_be_stable": true, "transition_levels": [{"charges": "+3/+2", "above_valence_band_eV": 0.31, "below_conduction_band_eV": 0.36}, {"charges": "+2/+1", "above_valence_band_eV": 0.36, "below_conduction_band_eV": 0.3}, {"charges": "+1/-1", "above_valence_band_eV": 0.48, "below_conduction_band_eV": 0.19}], "formation_energy_with_fermi_level_at_valence_band_top_eV": {"+3": 0.99, "+2": 1.3, "+1": 1.66, "-1": 2.61}, "formation_energy_with_fermi_level_in_mid_gap_eV": 1.96, "growth_for_these_energies": {"favours_the_defect": "most", "chemical_potentials_from_elements_at_0_K_eV": {"Bi": 0.0}, "in_equilibrium_with": ["elemental Bi"]}, "opposite_growth": {"chemical_potentials_from_elements_at_0_K_eV": {"Bi": -0.83}, "in_equilibrium_with": ["elemental Te", "solid Tl₉BiTe₆ from the Materials Project"], "adds_to_formation_energy_eV": 0.83}, "unpaired_electrons": {"+3": 0, "+2": 1, "+1": 0, "-1": 0}, "capture_of_a_carrier": {"charge_before": 3, "captures": "electron", "zero_phonon_line_eV": 0.36, "relaxation_energy_eV": 0.4, "mean_phonon_energy_meV": 6, "huang_rhys_factor": 71.2, "classical_barrier_to_nonradiative_capture_eV": 0.0, "emission_peak_if_radiative_eV": null, "emission_width_at_300_K_eV": null}}, "structure": {"cell": {"a": 4.522, "c": 23.504}, "sites": [["Tl", "3a", 0, 0, 0], ["Bi", "3b", 0, 0, 0.5], ["Te", "6c", 0, 0, 0.242]], "relaxed_in": "r²SCAN+rVV10", "starting_structure": "a calculated one from the Materials Project"}, "ground_state": {"method": "r²SCAN+rVV10", "program": "our DFT code", "energy_above_hull_meV_per_atom": 0, "magnetic_order": "none"}, "notes_on_the_results": {"notes": ["Aligned by the mean electrostatic potential, HSE06's valence-band top lies 0.10 eV below r²SCAN+rVV10's, and its conduction-band bottom 0.02 eV above r²SCAN+rVV10's, whose gap is 0.55 eV with the supercell's settings. Spin–orbit coupling is left out, and may narrow that gap by up to about 1 eV. Unless it is said below, a deep level stays put while those edges move, so its depth changes by that edge's shift.", "The level (+1/−1) takes more than one electron at once (negative U), and there the charge 0 lies 0.19 eV higher by a hydrogen-like estimate.", "At a charge of +3, it has 4 Te at 3.02 to 3.14 Å, 3 Tl at 3.24 to 3.35 Å and 1 Bi at 3.41 Å. At a charge of +2, with one unpaired electron and 39% of the atoms' spin on one Bi, it has 4 Te at 3.00 to 3.46 Å, 3 Tl at 3.05 to 3.35 Å and 1 Bi at 3.58 Å, and one Tl atom has moved 0.8 Å away from it. At a charge of +1, it has 3 Te at 2.99 to 3.05 Å, 3 Tl at 3.02 to 3.41 Å and 1 Bi at 3.63 Å, and one Tl atom has moved 1.1 Å away from it. At a charge of −1, it has 1 Te at 2.87 Å, 3 Bi at 3.06 to 3.11 Å and 1 Tl at 3.32 Å, and one Te atom has moved 2.5 Å away from it.", "At a charge of +3 the defect can capture an electron from the conduction-band bottom, which frees 0.36 eV. The atoms then move, by 12.7 amu^½ Å in mass-weighted distance, and give 0.40 eV to phonons, which is more than that, so it gives off no light. Of that relaxation, 0.08 eV is the correction for the cell's size, mostly for the ions' polarisation beyond it. The motion and its forces are only those within the cell. By the forces that set off that motion, the phonons' mean energy is 6 meV, and so the Huang–Rhys factor is 71. The two states' parabolas cross 0.00 eV up, which is the classical barrier to capture without light. Any error in HSE06's gap passes into these energies. Stiff modes rule the phonons' mean energy, so the Huang–Rhys factor is a lower bound. In our tests in GaN, this method's emission peaks were 0.15 to 0.9 eV too low.", "The search stops at a charge of +3, though the defect has more electrons to lose. So a level may be missing, and the formation energy too high where the Fermi level is low.", "The charge +2 is stable by only 0.03 eV, which is within this method's error, so it may not be stable at all. Each charge's spin was chosen at a k-point that splits degenerate levels, and in PBEsol unless another came close there, so a higher one may be the true one. Only its likeliest places were calculated, so a lower one may have been missed. At a charge of −1 it has pushed one Te so far that it may have taken that atom's site, and left that atom as the interstitial. The two may then cost less apart. Only the nearest neighbours are listed, so longer bonds may be left out."], "on_the_method": {"known_error": "This sort of defect wasn't checked systematically, but donors' levels deeper than 0.1 eV were 0.4 eV from measured ones on average, and anion vacancies' 0.6 eV; formation energies were 0.5 eV off for Schottky and Frenkel pairs, nearly all in halides, and a like calculation of neutral oxygen vacancies was 0.8 eV off."}}, "run_times": {"this_property": ["Our DFT code, r²SCAN single point, 2 runs (4 atoms): 7 s (64 k-points) and 10 s (256 k-points) on 4 vCPUs (AMD EPYC).", "Our DFT code, r²SCAN single point with band energies, 3 runs (4 atoms, 196 k-points): from 5 s (bands at 11 k-points) to 15 s (bands at 98 k-points) on 4 vCPUs (AMD EPYC), summing to 27 s.", "Our DFT code, HSE06 single point with band energies (4 atoms, 108 k-points, bands at 2 k-points): 33 s on 16 vCPUs (AMD EPYC).", "Our DFT code, r²SCAN single point with band energies (4 atoms, 196 k-points, bands at 4 k-points): 8 s on 4 vCPUs (Intel Xeon 6975P-C).", "Our DFT code, r²SCAN DFPT Γ-point phonons, permittivity and Born charges with their ground state (4 atoms, 256 k-points, further k-points of its own for the field's response): 3.3 min on 4 vCPUs (Intel Xeon Platinum 8175M).", "pydefect, finite-size charge corrections, 25 runs: 2 to 3 s each on 4 vCPUs, summing to 58 s.", "Its runs, timed or not, include those on the perfect crystal, and any on an element, but not those behind its hull of competing phases."]}}